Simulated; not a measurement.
{"formula": "Ca2Hg", "space_group": "Pnma", "property": "plasma frequency and Fermi velocity", "method": {"name": "r²SCAN", "program": "The DFT code and BoltzTraP2 26.3.1", "known_error": "In our tests on 28 metals, its plasma frequencies missed the measured ones by 13% in the median and were mostly too high, most of all in the magnets Fe and FeSn, at 1.7 and 2.6 times the measured."}, "notes": ["BoltzTraP2 interpolated the bands from 1701 irreducible k-points. The sums over the Fermi surface are at 300 K, without spin–orbit coupling. The plasma frequency is Drude's, unscreened. All electrons are taken to have one mean free path λ, which isn't calculated. Correlations that make electrons heavier are left out."], "caution": "The crystal's structure or ground state is in some doubt; see the notes after the results.", "structure": {"cell": {"a": 7.719, "b": 4.919, "c": 9.861}, "sites": [["Ca", "4c", 0.0265, 0.25, 0.1761], ["Ca", "4c", 0.1506, 0.25, 0.5697], ["Hg", "4c", 0.2459, 0.25, 0.8819]], "relaxed_in": "r²SCAN", "starting_structure": "a calculated one from the Materials Project"}, "values": {"plasma_frequency_eV": 2.91, "rms_fermi_velocity_1e5_m_per_s": 3.53, "resistivity_times_mean_free_path_1e-16_ohm_m2": 22.7, "lowest_plasma_frequency_eV": 2.18, "highest_plasma_frequency_eV": 3.9, "resistivity_times_mean_free_path_along_best_axis_1e-16_ohm_m2": 14.2, "resistivity_times_mean_free_path_along_worst_axis_1e-16_ohm_m2": 33.7}, "ground_state": {"method": "r²SCAN", "program": "dft", "energy_above_hull_meV_per_atom": 0, "magnetic_order": "none"}, "notes_on_the_results": {"notes": ["The plasma frequency is 3.90 eV along b, 2.31 along a and 2.18 along c, with a root mean square of 2.91. On their own k-mesh, these sums have 0.81 states per eV and atom at the Fermi level.", "The resistivity times λ is 14.2 × 10⁻¹⁶ Ω m² along b, 31.4 along a and 33.7 along c, with a harmonic mean of 22.7.", "The remaining notes are on the crystal's structure and ground state.", "Learned potentials relaxed some other structures of this formula and put them higher, and DFT didn't calculate them, so one may still be lower."]}, "run_times": {"this_property": ["r²SCAN single point with band energies, 9 runs (12 atoms, 120 k-points): from 12 s (bands at 45 k-points) to 1.9 min (bands at 1,701 k-points) on 16 vCPUs (AMD EPYC), summing to 5.2 min.", "BoltzTraP2, band interpolation and Boltzmann transport, 5 runs (12 atoms, 9 bands): from 2 s (45 irreducible k-points) to 13 s (1,701 irreducible k-points) on 4 vCPUs (AMD EPYC), summing to 25 s.", "Together these used 85 vCPU-minutes."]}}